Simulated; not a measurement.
{"formula": "Rb2AcBiSe4", "space_group": "P2/m", "property": "band gap", "method": {"name": "HSE06, without phonons or spin–orbit coupling, but for the values that name the coupling", "program": "dft", "known_error": "In our tests on 56 compounds of Tl, Pb or Bi, HSE06 without spin–orbit coupling missed the measured gap by 0.5 eV on average, and was usually too wide."}, "notes": ["The change that spin–orbit coupling makes to the gap is from HSE06 made self-consistent with it.", "In our tests on 16 gaps under 4 eV, HSE06 with the coupling was 0.2 eV narrower than measured on average, and it can be 1 eV narrower in an ionic crystal.", "Coordinates of k are in the reciprocal axes of the conventional cell."], "structure": {"cell": {"a": 7.669, "b": 4.441, "c": 8.342, "beta": 107.87}, "sites": [["Rb", "1a", 0, 0, 0], ["Rb", "1e", 0.5, 0.5, 0], ["Bi", "1f", 0, 0.5, 0.5], ["Ac", "1g", 0.5, 0, 0.5], ["Se", "2m", 0.2248, 0, 0.7061], ["Se", "2n", 0.2525, 0.5, 0.2893]], "relaxed_in": "r²SCAN+rVV10", "starting_structure": "a calculated one from the Alexandria database"}, "values": {"band_gap_eV": 2.34, "gap_type": "indirect", "valence_top_at": "zone-boundary point k = (0, 0.5, 0.5)", "conduction_bottom_at": "zone-boundary point k = (0, 0, 0.5)", "least_direct_gap_eV": 2.52, "least_direct_gap_at": "zone-boundary point k = (0.5, 0, 0)", "band_gap_with_spin_orbit_eV": 1.86, "least_direct_gap_with_spin_orbit_eV": 2.03}, "ground_state": {"method": "r²SCAN+rVV10", "program": "dft", "energy_above_hull_meV_per_atom": 11, "band_gap_eV": 2.05, "band_gap_with_spin_orbit_eV": 1.6, "magnetic_order": "none"}, "run_times": {"this_property": ["HSE06 single point with band energies, 2 runs (8 atoms): 16 s (18 k-points, bands at 2 k-points) and 33 s (45 k-points, bands at 8 k-points) on 16 vCPUs.", "HSE06+SOC single point with band energies (8 atoms, 18 k-points, bands at 2 k-points): 4.8 min on 32 vCPUs (Intel Xeon).", "Together these used 2.8 vCPU-hours."]}}